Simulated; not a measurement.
{"material": "amorphous SiO₂/largely crystalline HfO₂ with an oxide layer of 75% Sc and 25% Zr", "family": "dipole layers between amorphous silica and largely crystalline hafnia", "design": {"dopant": "Sc", "codopant": "Zr", "share": 25}, "added_cations_1e14_per_cm2": {"Sc": 5.44, "Zr": 1.81}, "method": "Learned potentials made this structure. NEP89 quenched the two films, and PET-MAD relaxed them, and then, with every mass set to 25 u, melted the middle of the stack at 5000 K, held it at 3200 K for 4.5 ps, cooled it to 1400 K in 9 ps and then to 100 K, and relaxed it. r²SCAN at 500 eV (PAW, Γ point, dipole correction) then relaxed it for up to 12 steps, towards 0.12 eV/Å. Atoms tagged 0 stayed where the potentials put them, and those tagged 2 moved as one body. The undoped stacks' and crystalline oxides' values were calculated beforehand in the DFT code, with the same PAW files. A threshold shift is the vacuum step of a blank, which is the same stack with a layer of HfO₂, less this stack's.", "check_against_measurements": "This method missed its check: for six elements, differences between mean shifts were 0.32 V off, where 0.25 was allowed and predicting no change gives 0.44. That supports a large change's direction, and not its size. The other quantities are unchecked. Measured with Sc alone, in other stacks: −0.05 V for a whole film of its oxide, with fixed charge taken out (Adachi et al., ECS Transactions 11(4), 157, 2007). No measured shift was compared for Zr.", "limits": "There is no silicon channel, gate metal or fixed charge, and the layer was put at the interface by hand. The potentials have no explicit long-range electrostatics. PET-MAD's energies favour large dipoles more than r²SCAN's do, so it probably exaggerates differences between layers. The slab's free faces can set its gap. The melt's height is fixed by an assumed volume for each oxide, which the added thickness mostly repeats.", "note": "This is one small glass. Its step scatters from glass to glass by 0.6 to 1.2 V, depending on the layer, so only the mean of many is a prediction. A state's shares are as the DFT code divides it among the atoms, and another division would give other shares.", "zero_of_the_shifts": "The blank only adds HfO₂ to HfO₂, which should shift nothing, yet its vacuum step lies 0.26 ± 0.05 V from that of the stack with no layer, for an unknown cause. So the zero of these shifts is unsure by about that much, and those from the blank were mostly more negative than the measured ones. This layer's mean shift is negative from the blank and positive from the stack with no layer, so the calculation doesn't show which way it moves a threshold.", "threshold_shift_of_all_cells_V": {"mean": -0.124, "standard_error": 0.065, "cells": 127, "mean_from_the_stack_with_no_layer": 0.14}, "r2SCAN": {"vacuum_step_hafnia_less_silica_eV": -1.779, "slab_gap_eV": 4.006, "highest_filled_state_shares": {"Si": 0.03, "O": 0.95, "Hf": 0.0, "Sc": 0.02, "Zr": 0.0}, "lowest_empty_state_shares": {"Si": 0.0, "O": 0.4, "Hf": 0.59, "Sc": 0.0, "Zr": 0.0}, "threshold_shift_V": 0.253, "largest_force_left_eV_per_angstrom": 0.076, "dopants": {"Sc": {"effective_coordination_number": 4.77, "oxygen_bond_angstrom": 2.068, "share_of_its_oxygens_on_Si": 0.68, "share_of_its_oxygens_on_Hf": 0.36}, "Zr": {"effective_coordination_number": 4.59, "oxygen_bond_angstrom": 2.007, "share_of_its_oxygens_on_Si": 0.7, "share_of_its_oxygens_on_Hf": 0.3}}, "Si_O_Si_bridges": 37, "oxygens_on_one_Si": 22, "O_O_bonds": 0}, "structure_from_the_learned_potentials": {"cell_angstrom": [10.5, 10.5, 29.0], "elements": "Si Si O O Si O Si O Si Si O O O O O O Si O O Si O O Si O O O O O Si O O O O Si O O Si Si O O Si O Si Si O O Si Si O O O O O O Si O O O O O O O Si O O Si O Si Si O O Si O O O Hf Hf O Hf Hf O Hf Hf O O O O O O Hf O O O O O O O O O Hf Hf O O O Hf Hf O O O Hf O O O O Hf O Hf O O Hf Hf O Hf Hf Hf Hf O O O O O Hf O Hf O O O O O Hf O O O Hf O Sc Sc O O Zr O Sc O O O O O O Sc Sc O Zr O O Sc", "tags": "101011110001111000100001101100000001100111100011101010011100011000010001112212221112122122111221222121121112122221211122121121211122221121211122111111111111111111111", "positions_angstrom": [[1.718, 1.514, 12.244], [3.743, 7.962, 6.199], [4.496, 7.577, 15.433], [6.683, 7.696, 8.094], [8.314, 3.897, 15.258], [1.221, 7.75, 9.57], [2.36, 4.214, 16.312], [2.726, 5.629, 9.257], [7.82, 4.75, 7.252], [2.595, 2.684, 7.529], [5.491, 1.182, 6.366], [4.773, 0.192, 13.546], [5.384, 7.846, 18.062], [4.339, 1.388, 10.517], [5.94, 9.808, 10.318], [7.615, 5.301, 8.771], [2.109, 6.927, 8.509], [10.08, 1.79, 8.365], [7.546, 8.829, 12.588], [6.416, 6.373, 8.979], [4.412, 10.348, 8.328], [3.906, 3.559, 7.848], [4.159, 0.345, 6.791], [9.383, 8.659, 10.583], [1.564, 5.665, 16.468], [9.396, 4.462, 7.089], [5.389, 2.597, 12.579], [0.83, 1.47, 13.57], [6.806, 7.455, 6.483], [1.114, 6.364, 7.377], [6.284, 1.548, 8.862], [2.072, 2.208, 8.965], [2.573, 7.153, 5.347], [4.028, 4.717, 8.969], [5.128, 5.672, 8.316], [0.617, 1.664, 11.003], [10.46, 8.756, 9.379], [6.64, 1.864, 7.297], [7.368, 5.939, 6.227], [2.792, 2.729, 12.097], [3.49, 9.786, 13.122], [9.406, 3.074, 14.363], [8.794, 9.606, 11.752], [9.496, 8.738, 6.554], [3.752, 9.564, 5.899], [1.523, 3.654, 6.855], [5.685, 1.547, 13.834], [0.741, 1.335, 9.412], [4.447, 4.036, 10.413], [0.493, 5.216, 5.159], [8.126, 2.686, 16.449], [6.892, 3.44, 7.02], [5.278, 2.187, 15.249], [9.544, 8.254, 8.116], [1.056, 6.641, 5.785], [9.888, 9.751, 12.921], [6.175, 6.734, 10.521], [0.694, 10.208, 9.266], [3.296, 7.754, 7.764], [2.926, 1.389, 6.638], [8.011, 1.134, 6.899], [2.514, 0.092, 12.103], [4.271, 2.742, 11.406], [10.473, 7.84, 5.602], [5.292, 7.533, 5.867], [9.605, 1.288, 6.871], [10.063, 10.273, 6.489], [5.251, 0.525, 9.533], [0.107, 3.94, 6.151], [7.954, 8.522, 6.012], [10.096, 2.412, 5.763], [5.725, 7.603, 16.434], [7.983, 7.574, 18.24], [8.433, 9.364, 19.953], [1.897, 4.066, 22.024], [8.616, 0.565, 23.406], [7.103, 2.272, 18.307], [4.615, 7.57, 21.83], [3.37, 0.567, 23.415], [6.031, 2.316, 22.305], [8.212, 0.5, 18.048], [1.736, 9.507, 18.402], [1.695, 2.358, 18.526], [9.867, 4.069, 21.819], [2.881, 0.651, 18.206], [9.866, 0.568, 21.823], [4.666, 2.32, 23.782], [5.738, 9.297, 20.145], [4.616, 0.571, 21.827], [0.783, 5.817, 22.305], [0.433, 4.09, 18.424], [5.719, 5.822, 20.034], [8.459, 2.26, 19.873], [9.865, 7.568, 21.82], [1.896, 7.569, 22.025], [6.644, 8.946, 16.247], [9.914, 2.32, 23.779], [7.474, 9.318, 23.829], [7.473, 5.813, 23.834], [6.979, 9.414, 18.468], [6.031, 9.317, 22.307], [3.216, 9.347, 19.905], [3.222, 5.813, 19.869], [2.223, 2.317, 23.841], [9.477, 7.576, 19.73], [9.578, 0.573, 19.67], [3.225, 2.434, 19.904], [2.224, 9.318, 23.84], [0.471, 9.344, 20.003], [3.368, 7.567, 23.417], [7.145, 0.567, 22.014], [4.616, 4.074, 21.83], [1.896, 0.567, 22.027], [2.935, 4.118, 17.93], [0.783, 2.317, 22.309], [5.764, 2.402, 20.114], [7.017, 5.79, 18.475], [5.615, 3.903, 17.941], [9.915, 9.313, 23.78], [8.62, 7.563, 23.406], [9.507, 4.094, 19.807], [7.472, 2.314, 23.828], [4.362, 0.637, 19.698], [4.231, 7.631, 19.726], [0.782, 9.316, 22.308], [1.607, 5.846, 18.601], [7.146, 4.067, 22.015], [2.746, 7.615, 18.051], [8.058, 4.147, 18.403], [5.713, 0.622, 18.231], [7.142, 7.565, 22.022], [3.368, 4.067, 23.416], [9.914, 5.814, 23.777], [8.619, 4.064, 23.404], [0.935, 7.319, 14.629], [9.48, 0.383, 15.144], [4.665, 5.818, 23.791], [6.334, 6.106, 16.522], [2.222, 5.818, 23.836], [4.424, 4.052, 19.635], [0.463, 5.886, 20.249], [8.448, 5.872, 20.065], [4.667, 9.32, 23.786], [6.028, 5.815, 22.313], [0.332, 0.841, 18.018], [0.401, 9.389, 14.57], [10.063, 1.952, 16.041], [9.059, 5.156, 15.932], [0.503, 2.235, 20.197], [5.876, 8.362, 11.553], [9.182, 8.342, 15.266], [10.037, 6.784, 16.056], [2.576, 9.298, 14.352], [0.121, 7.233, 18.087], [1.341, 9.159, 16.494], [7.227, 0.987, 13.871], [8.472, 0.625, 11.412], [1.476, 2.845, 16.344], [7.855, 9.655, 14.748], [5.409, 4.077, 15.748], [6.943, 4.265, 14.556], [2.514, 7.668, 15.733], [3.525, 4.496, 15.292], [4.128, 8.478, 12.389], [9.282, 1.402, 13.12]]}, "structure_after_r2SCAN": {"cell_angstrom": [10.5, 10.5, 29.0], "elements": "Si Si O O Si O Si O Si Si O O O O O O Si O O Si O O Si O O O O O Si O O O O Si O O Si Si O O Si O Si Si O O Si Si O O O O O O Si O O O O O O O Si O O Si O Si Si O O Si O O O Hf Hf O Hf Hf O Hf Hf O O O O O O Hf O O O O O O O O O Hf Hf O O O Hf Hf O O O Hf O O O O Hf O Hf O O Hf Hf O Hf Hf Hf Hf O O O O O Hf O Hf O O O O O Hf O O O Hf O Sc Sc O O Zr O Sc O O O O O O Sc Sc O Zr O O Sc", "tags": "101011110001111000100001101100000001100111100011101010011100011000010001112212221112122122111221222121121112122221211122121121211122221121211122111111111111111111111", "positions_angstrom": [[1.744, 1.586, 12.219], [3.743, 7.962, 6.199], [4.561, 7.951, 15.482], [6.683, 7.696, 8.094], [8.394, 4.244, 15.132], [1.218, 7.76, 9.566], [2.44, 4.639, 16.325], [2.725, 5.63, 9.259], [7.82, 4.75, 7.252], [2.595, 2.684, 7.529], [5.491, 1.182, 6.366], [4.856, 0.428, 13.499], [5.439, 8.278, 18.066], [4.383, 1.403, 10.546], [5.94, 9.794, 10.313], [7.615, 5.301, 8.771], [2.109, 6.927, 8.509], [10.08, 1.79, 8.365], [7.529, 8.973, 12.555], [6.416, 6.373, 8.979], [4.412, 10.348, 8.328], [3.906, 3.559, 7.848], [4.159, 0.345, 6.791], [9.429, 8.768, 10.629], [1.686, 6.111, 16.469], [9.396, 4.462, 7.089], [5.455, 2.782, 12.526], [0.86, 1.536, 13.56], [6.806, 7.455, 6.483], [1.114, 6.364, 7.377], [6.284, 1.548, 8.862], [2.072, 2.208, 8.965], [2.573, 7.153, 5.347], [4.028, 4.717, 8.969], [5.128, 5.672, 8.316], [0.623, 1.715, 11.0], [10.465, 8.777, 9.381], [6.64, 1.864, 7.297], [7.368, 5.939, 6.227], [2.831, 2.783, 12.087], [3.588, 9.995, 13.12], [9.414, 3.311, 14.251], [8.766, 9.761, 11.727], [9.496, 8.738, 6.554], [3.752, 9.564, 5.899], [1.523, 3.654, 6.855], [5.762, 1.778, 13.799], [0.742, 1.345, 9.41], [4.466, 4.055, 10.388], [0.493, 5.216, 5.159], [8.163, 3.121, 16.402], [6.892, 3.44, 7.02], [5.374, 2.48, 15.191], [9.544, 8.254, 8.116], [1.056, 6.641, 5.785], [9.736, 9.989, 13.003], [6.184, 6.751, 10.522], [0.716, 10.223, 9.263], [3.296, 7.754, 7.764], [2.926, 1.389, 6.638], [8.011, 1.134, 6.899], [2.539, 0.17, 12.07], [4.308, 2.788, 11.386], [10.473, 7.84, 5.602], [5.292, 7.533, 5.867], [9.605, 1.288, 6.871], [10.063, 10.273, 6.489], [5.256, 0.524, 9.536], [0.107, 3.94, 6.151], [7.954, 8.522, 6.012], [10.096, 2.412, 5.763], [5.817, 8.022, 16.45], [8.021, 8.062, 18.283], [8.466, 9.861, 19.966], [1.915, 4.582, 22.028], [8.635, 1.08, 23.41], [7.163, 2.763, 18.303], [4.634, 8.086, 21.834], [3.388, 1.083, 23.419], [6.049, 2.832, 22.309], [8.261, 0.985, 18.059], [1.773, 10.027, 18.396], [1.732, 2.846, 18.54], [9.886, 4.585, 21.824], [2.937, 1.157, 18.209], [9.885, 1.084, 21.828], [4.684, 2.836, 23.786], [5.767, 9.787, 20.139], [4.634, 1.086, 21.832], [0.802, 6.333, 22.31], [0.489, 4.59, 18.444], [5.756, 6.3, 20.048], [8.494, 2.758, 19.873], [9.883, 8.084, 21.824], [1.914, 8.085, 22.029], [6.71, 9.378, 16.248], [9.932, 2.835, 23.784], [7.492, 9.834, 23.833], [7.492, 6.328, 23.838], [7.023, 9.903, 18.468], [6.049, 9.833, 22.312], [3.249, 9.852, 19.905], [3.264, 6.299, 19.874], [2.242, 2.833, 23.845], [9.526, 8.062, 19.716], [9.605, 1.06, 19.677], [3.258, 2.932, 19.924], [2.243, 9.833, 23.844], [0.502, 9.831, 19.995], [3.387, 8.083, 23.421], [7.164, 1.082, 22.018], [4.634, 4.59, 21.834], [1.914, 1.083, 22.031], [2.992, 4.575, 17.945], [0.802, 2.832, 22.313], [5.803, 2.908, 20.126], [7.07, 6.271, 18.503], [5.664, 4.344, 17.924], [9.934, 9.829, 23.784], [8.638, 8.079, 23.41], [9.549, 4.586, 19.802], [7.491, 2.83, 23.833], [4.402, 1.134, 19.698], [4.261, 8.127, 19.725], [0.801, 9.832, 22.312], [1.657, 6.326, 18.61], [7.164, 4.583, 22.019], [2.782, 8.114, 18.079], [8.14, 4.644, 18.362], [5.764, 1.118, 18.245], [7.161, 8.081, 22.026], [3.387, 4.582, 23.42], [9.933, 6.33, 23.781], [8.637, 4.58, 23.409], [1.053, 7.767, 14.639], [9.517, 0.711, 15.18], [4.684, 6.334, 23.796], [6.49, 6.556, 16.525], [2.241, 6.333, 23.84], [4.471, 4.533, 19.63], [0.508, 6.412, 20.255], [8.491, 6.357, 20.075], [4.686, 9.835, 23.79], [6.047, 6.33, 22.317], [0.381, 1.311, 18.035], [0.506, 9.81, 14.562], [10.095, 2.306, 15.996], [9.252, 5.458, 15.726], [0.529, 2.736, 20.202], [5.885, 8.37, 11.58], [9.285, 8.685, 15.325], [10.15, 7.118, 16.005], [2.702, 9.701, 14.426], [0.151, 7.657, 18.054], [1.392, 9.653, 16.497], [7.306, 1.237, 13.813], [8.477, 0.77, 11.317], [1.502, 3.305, 16.366], [7.965, 9.913, 14.69], [5.516, 4.371, 15.705], [7.01, 4.657, 14.477], [2.594, 8.127, 15.794], [3.634, 4.84, 15.324], [4.171, 8.624, 12.47], [9.274, 1.626, 13.027]]}, "run_times": ["melt and quench of 2 cells with the learned potential PET-MAD, 64 runs (165 atoms): 1,986 to 4,777 s each on 4 vCPUs (AMD EPYC, Intel Xeon).", "r²SCAN relaxation, 128 runs (165 atoms): 116 to 967 s each on 16 vCPUs (AMD EPYC, Intel Xeon).", "HSE06 single point, 4 runs (165 atoms): 430 to 681 s each on 16 vCPUs (AMD EPYC)."]}